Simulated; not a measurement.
{"formula": "Au2HfAl", "space_group": "Fm-3m", "property": "plasma frequency and Fermi velocity", "method": {"name": "r²SCAN", "program": "The DFT code and BoltzTraP2 26.3.1", "known_error": "In our tests on 28 metals, its plasma frequencies missed the measured ones by 13% in the median and were mostly too high, most of all in the magnets Fe and FeSn, at 1.7 and 2.6 times the measured."}, "notes": ["BoltzTraP2 interpolated the bands from 256 irreducible k-points. The sums over the Fermi surface are at 300 K, without spin–orbit coupling. The plasma frequency is Drude's, unscreened. All electrons are taken to have one mean free path λ, which isn't calculated. Correlations that make electrons heavier are left out."], "structure": {"cell": {"a": 6.573}, "sites": [["Au", "8c", 0.25, 0.25, 0.25], ["Hf", "4a", 0, 0, 0], ["Al", "4b", 0.5, 0.5, 0.5]], "relaxed_in": "r²SCAN", "starting_structure": "a calculated one from the Materials Project"}, "values": {"plasma_frequency_eV": 5.93, "rms_fermi_velocity_1e5_m_per_s": 9.78, "resistivity_times_mean_free_path_1e-16_ohm_m2": 13.7}, "ground_state": {"method": "r²SCAN", "program": "dft", "energy_above_hull_meV_per_atom": 49, "magnetic_order": "none"}, "run_times": {"this_property": ["r²SCAN single point with band energies, 5 runs (4 atoms, 9×9×9 k-mesh): from 2 s (bands at 45 k-points) to 15 s (bands at 320 k-points) on 4 vCPUs, summing to 39 s.", "BoltzTraP2, band interpolation and Boltzmann transport, 3 runs (4 atoms, 3 bands): from 4 s (45 irreducible k-points) to 5 s (256 irreducible k-points) on 4 vCPUs (AMD EPYC), summing to 14 s.", "Together these used 3.5 vCPU-minutes."]}}